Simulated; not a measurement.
{"formula": "Sr2CaO3", "space_group": "P-3m1", "property": "point defect", "of": {"defect": "Ca vacancy"}, "method": {"name": "r²SCAN supercell at one k-point, searched from several starting structures in PBEsol, corrected for its size, and set against HSE06's band edges", "program": "VASP 6.6.1, with our DFT code for the band edges and the permittivity, and pydefect 0.10.1 for the correction", "known_error": "This sort of defect wasn't checked systematically, but donors' levels deeper than 0.1 eV were 0.4 eV from measured ones on average, and anion vacancies' 0.6 eV, and localised holes were up to 0.8 eV too deep; formation energies were 0.5 eV off for Schottky and Frenkel pairs, nearly all in halides, and a like calculation of neutral oxygen vacancies was 0.8 eV off."}, "notes": ["Charges from +2 to −2 were calculated, in a supercell of 54 atoms whose images lie 10.7 Å apart. There, at one mean-value k-point, away from Γ, VASP relaxed 21 defect structures with PBEsol, and then, with r²SCAN, the best at each charge that the defect held. A relaxation stops, often at its first step in the second functional, once it is predicted to gain under 4 meV more in the first or 8 meV in the second, and that gain is counted. One that runs out of steps may have up to 50 meV left. The size correction (after Kumagai and Oba) uses a static permittivity of 16.2 to 16.4 by axis.", "At a charge of 0 or above, the vacancy's holes can bond the anions around it in many ways. So further starting structures brought those anions together, or moved one towards the empty site. The most promising new structures, if any, were also relaxed in r²SCAN, and count where it finds them clearly lower. A still lower one isn't ruled out.", "The remaining notes are on the crystal's structure and ground state.", "The gap in r²SCAN is typically 20 to 30% too narrow, by our tests."], "caution": "Some of these results are doubtful; see the notes after them.", "values": {"host_band_gap_eV": 4.87, "stable_charges": null, "transition_levels": [{"charges": "0/-1", "above_valence_band_eV": null, "below_conduction_band_eV": null}, {"charges": "-1/-2", "above_valence_band_eV": 1.43, "below_conduction_band_eV": 3.44, "kind": "hole localised at the defect"}], "formation_energy_with_fermi_level_at_valence_band_top_eV": {"+1": 3.64, "0": null, "-1": 4.27, "-2": 5.7}, "formation_energy_with_fermi_level_in_mid_gap_eV": 0.83, "growth_for_these_energies": {"favours_the_defect": "most", "chemical_potentials_from_elements_at_0_K_eV": {"Ca": -5.34}, "in_equilibrium_with": ["the phases into which the crystal would decompose, in its place", "O₂ gas at 1000 K and 1 bar", "solid CaO from the Materials Project"]}, "opposite_growth": {"chemical_potentials_from_elements_at_0_K_eV": {"Ca": -0.49}, "in_equilibrium_with": ["the phases into which the crystal would decompose, in its place", "elemental Sr", "solid CaO from the Materials Project", "solid SrO from the Materials Project"], "adds_to_formation_energy_eV": 4.85}, "unpaired_electrons": {"-1": 1, "-2": 0}, "capture_of_a_carrier": {"charge_before": -1, "captures": "electron", "zero_phonon_line_eV": 3.44, "relaxation_energy_eV": 0.92, "mean_phonon_energy_meV": 43, "huang_rhys_factor": 21.6, "classical_barrier_to_nonradiative_capture_eV": 1.73, "emission_peak_if_radiative_eV": 2.52, "emission_width_at_300_K_eV": 0.57}}, "structure": {"cell": {"a": 3.561, "c": 8.746}, "sites": [["Sr", "2d", "1/3", "2/3", 0.327], ["Ca", "1a", 0, 0, 0], ["O", "1b", 0, 0, 0.5], ["O", "2d", "1/3", "2/3", 0.8459]], "relaxed_in": "r²SCAN", "starting_structure": "a calculated one from the Open Quantum Materials Database"}, "ground_state": {"method": "r²SCAN", "program": "our DFT code", "energy_above_hull_meV_per_atom": 25, "magnetic_order": "none"}, "notes_on_the_results": {"notes": ["Aligned by the mean electrostatic potential, HSE06's valence-band top lies 0.74 eV below r²SCAN's, and its conduction-band bottom 0.32 eV above r²SCAN's, whose gap is 3.81 eV with the supercell's settings. Unless it is said below, a deep level stays put while those edges move, so its depth changes by that edge's shift.", "The level (0/−1) isn't given: a further hole may well be held like the one before it, but this method can't show how deeply. At the level (−1/−2) the hole is localised on a single O (one with 2 Ca and 3 Sr neighbours). Its energy is taken from the orbital that it empties, in the distorted cell with that orbital filled, since r²SCAN would spread it out, and moves with the valence-band top from r²SCAN to HSE06.", "At a charge of −2, its 6 nearest O (at first 2.46 Å away) move about 0.25 Å outwards. At a charge of +1, with one unpaired electron and 60% of the atoms' spin on two O, one O atom nearby moves 2.2 Å, and then has 1 O at 1.43 Å. At a charge of −1 the defect has the localised hole. 80% of its orbital is on one O. The O's 3 bonds to Sr, of 2.37 to 2.51 Å, lengthen by between 0.09 and 0.13 Å, and its 2 bonds to Ca, of 2.41 Å, lengthen by 0.10 Å.", "At a charge of 0 it or the atoms near it can rearrange, but the best such structure that was found misses being stable by 0.66 eV where it comes nearest: one O atom nearby moves 2.2 Å, and then has 1 O at 1.51 Å.", "These energies put the crystal 25 meV per atom above its competing phases of other formulas, which is within the functional's error, so it is taken as level with them, which narrows the chemical potentials' range or fixes them.", "At a charge of −1 the defect can capture an electron from the conduction-band bottom, which frees 3.44 eV. The atoms then move, by 2.1 amu^½ Å in mass-weighted distance, and give 0.92 eV to phonons, so the emission peaks at 2.52 eV. Of that relaxation, 0.42 eV is the correction for the cell's size, mostly for the ions' polarisation beyond it. The motion and its forces are only those within the cell. By the forces that set off that motion, the phonons' mean energy is 43 meV, and so the Huang–Rhys factor is 22. That makes the band 0.47 eV wide at half its height in the cold, and 0.57 eV at 300 K. The two states' parabolas cross 1.7 eV up, which is the classical barrier to capture without light. Any error in HSE06's gap passes into these energies. Stiff modes rule the phonons' mean energy, so the Huang–Rhys factor is a lower bound. In our tests in GaN, this method's emission peaks were 0.15 to 0.9 eV too low.", "These further numbers aren't settled. A state at a charge of +2 isn't counted, since this method can't put a further, loosely held hole on the same footing as the trapped first one. If it is counted, then by r²SCAN's own states, at +2, +1, 0, −1 and −2, without the trapped one, (0/−1) lies 0.08 eV inside the valence band, and (+2/−1) lies 0.45 eV above the valence-band top.", "With the Fermi level at the valence-band top, Sr on Ca's site and a distant vacancy of Sr together cost 0.6 eV less, so there this vacancy may turn into such a pair. By this method a hole also traps itself in the perfect crystal, by 0.35 eV, so no more than the rest of its depth binds it to the defect. Whether a charge more positive than 0 is stable isn't known, since that turns on an energy that this method can't give.", "These numbers aren't settled, and are only for information. The charges that came out stable are +1, −1 and −2. With the Fermi level at the valence-band top, the formation energy came out at 4.22 eV or less at a charge of 0. A bound isn't a run's energy, but that of the next charge with a weakly bound carrier added. Counted from the valence-band top, the runs put the level (+1/−1) at 0.32 eV.", "O₂ is taken as no richer than at 1000 K and 1 bar, and all else is at 0 K. With the Fermi level less than 2.02 eV below the conduction-band bottom its energy is below zero, so it would form until it had pushed the Fermi level back.", "Only the nearest neighbours are listed, so longer bonds may be left out. HSE06 often makes so wide a gap too narrow, by a few tenths of an eV or, in the widest, by over 2 eV, so levels may lie further from one edge or both than is given, and one just inside the true gap may be missed. The edges' error also passes into the formation energies of charged states, and of those with a shallow or localised carrier."]}, "run_times": {"this_property": ["Our DFT code, r²SCAN single point (6 atoms, 144 k-points): 5 s on 4 vCPUs (AMD EPYC).", "Our DFT code, HSE06 single point with band energies (6 atoms, 81 k-points, bands at 1 k-point): 13 s on 16 vCPUs (AMD EPYC).", "Our DFT code, r²SCAN single point with band energies (6 atoms, 243 k-points, bands at 4 k-points): 5 s on 4 vCPUs (AMD EPYC).", "Our DFT code, r²SCAN DFPT Γ-point phonons, permittivity and Born charges with their ground state (6 atoms, 144 k-points, further k-points of its own for the field's response): 26 s on 4 vCPUs (AMD EPYC).", "pydefect, finite-size charge corrections, 24 runs: 2 to 4 s each on 4 vCPUs (AMD EPYC), summing to 57 s.", "Its runs, timed or not, include those on the perfect crystal, and any on an element, but not those behind its hull of competing phases."]}}